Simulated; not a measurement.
{"formula": "Sr2Ni9Ga", "space_group": "Cmmm", "property": "electric field gradients and quadrupole couplings", "method": {"name": "r²SCAN", "program": "our DFT code", "known_error": "In our tests on 74 crystals, none a known magnet or with a U, 83 quadrupole couplings lay typically 10% from the measured ones, but small ones can be far off, and in four salts with nearly degenerate d orbitals Fe's Mössbauer splittings were mostly 1.6 to 3 times too large."}, "notes": ["The gradients are for atoms at rest. Vzz is the tensor's principal value of largest size. A coupling is the size of eQVzz/h, for the isotope's tabulated quadrupole moment Q (Stone, IAEA, INDC(NDS)-0833, 2021). A site's number counts its element's sites in the structure's order.", "The gradient at Ni1, Ni2, Ni3 and Ni4 is less sure than the known error says. In our repeats of gradients over 0.3 × 10²¹ V/m² that passed our other checks, our DFT code's and VASP's sizes differed by over a quarter at 17 of 48 sites of Ni and 12 of 44 of Ir, against 4% of all others.", "The gradients are those of the magnetic state, whose order, uneven filling of the orbitals or slight distortion can give a site a gradient or an asymmetry that the structure's symmetry forbids. Where it makes a site's atoms differ, the largest is given. An NQR line leaves out the hyperfine field of that order, which would split it.", "The remaining notes are on the crystal's structure and ground state.", "r²SCAN can give a metal moments that are too large, or that the real one lacks, and can choose the wrong order."], "caution": "Some of these results are doubtful; see the notes after them.", "structure": {"cell": {"a": 5.05, "b": 8.738, "c": 7.833}, "sites": [["Sr", "4k", 0, 0, 0.2394], ["Ni", "2b", 0.5, 0, 0], ["Ni", "4e", 0.25, 0.25, 0], ["Ni", "4f", 0.25, 0.25, 0.5], ["Ni", "8n", 0, 0.3301, 0.2483], ["Ga", "2c", 0.5, 0, 0.5]], "relaxed_in": "r²SCAN", "starting_structure": "a calculated one, made by putting other elements into a structure from the Materials Project or the Crystallography Open Database and relaxing it with the learned potential PET-OMat"}, "values": {"sites": {"Sr": {"Vzz_1e21_V_per_m2": 5.74, "asymmetry": 0.18, "isotope": "87Sr", "quadrupole_coupling_size_MHz": 42.3, "highest_NQR_line_MHz": 7.04}, "Ni1": {"Vzz_1e21_V_per_m2": -1.65, "asymmetry": 0.53, "isotope": "61Ni", "quadrupole_coupling_size_MHz": 6.46, "highest_NQR_line_MHz": 3.38}, "Ni2": {"Vzz_1e21_V_per_m2": 0.68, "asymmetry": 0.99, "isotope": "61Ni", "quadrupole_coupling_size_MHz": 2.65, "highest_NQR_line_MHz": 1.52}, "Ni3": {"Vzz_1e21_V_per_m2": 1.98, "asymmetry": 0.24, "isotope": "61Ni", "quadrupole_coupling_size_MHz": 7.77, "highest_NQR_line_MHz": 3.92}, "Ni4": {"Vzz_1e21_V_per_m2": -0.23, "asymmetry": 0.55, "isotope": "61Ni", "quadrupole_coupling_size_MHz": 0.891, "highest_NQR_line_MHz": 0.467}, "Ga": {"Vzz_1e21_V_per_m2": 8.87, "asymmetry": 0.58, "Vzz_axis": "along a", "isotope": "69Ga", "quadrupole_coupling_size_MHz": 36.7, "highest_NQR_line_MHz": 19.4}}}, "ground_state": {"method": "r²SCAN", "program": "our DFT code", "energy_above_hull_meV_per_atom": 51, "magnetic_order": "ferromagnetic"}, "notes_on_the_results": {"notes": ["By Löwdin's projections, Ga's p orbital along the axis of Vzz holds 0.77 electrons, and the two across it 0.93 each on average. These counts move charge from anions to cations, so they compare only between sites with like neighbours, and to about 0.03 electron. In our tests an imbalance of under 0.2 electron followed the gradient poorly.", "At Sr, Ni1, Ni2, Ni3 and Ni4, a coarser mesh of k-points may change the gradient by up to a quarter, or by 0.04 × 10²¹ V/m² where it is small.", "Where the asymmetry is near 1, Vzz's sign and axis say little."]}, "run_times": {"this_property": ["Our DFT code, r²SCAN single point with electric field gradients, 2 runs (12 atoms, spin-polarised): 61 s (480 k-points) and 83 s (1,080 k-points) on 16 vCPUs (AMD EPYC).", "Our DFT code, r²SCAN single point (12 atoms, 480 k-points, spin-polarised): 59 s on 16 vCPUs (AMD EPYC).", "Together these used 54 vCPU-minutes."]}}